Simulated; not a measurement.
{"material": "PdPb₂ on c-BN(001)", "family": "contacts to nitride semiconductors", "design": {"semiconductor": "c-BN", "face": "(001)", "contact": "PdPb2"}, "name": "PdPb₂ on c-BN(001)", "semiconductor": "c-BN", "semiconductor_face": "(001)", "contact": "PdPb2", "contact_structure": "relaxed from COD 1524520", "contact_space_group": "I4/mcm", "spin": "none, so any magnetic order is left out", "terminating_element": null, "segregated_element": null, "method": "Periodic cells of alternating semiconductor and contact, each with two interfaces and its own orientation of the contact, which takes the strain. The learned potential PET-MAD chose each cell's endings and arrangement. Our DFT code then relaxed all but the semiconductor's middle in r²SCAN (PAW, 480 eV). A barrier joins r²SCAN's Fermi level to the bulk's HSE06 band edges through the electrostatic potential in that middle, with spin–orbit coupling in the valence edge. It and the interface energy are means of the cell's two interfaces. The interface energy is against the bulk semiconductor and the strained contact, whose strain energy is the learned potential's, at the chemical potentials given, which are in the middle of any range that is left free, and against the pure element for any added atoms. That with no reservoir has each cell at the potentials that favour it least, of those that the two crystals allow. A relaxation has settled once its forces are under 0.12 eV/Å and the next step promises under 0.03 eV, or once they are under 0.35 eV/Å and two steps have gained under 0.03 eV.", "check_against_measurements": {"summary": "This method failed its comparison with measurements on such contacts. Against published electron barriers of 13 contacts on GaN and AlN, it was 1.16 eV off (root mean square), though studies of n-type and p-type layers differ by more than that among themselves. Within one study, the difference between two contacts was 1.00 eV off, which is worse than the 0.42 eV of predicting none. AlGaN₂, BN, most compounds and interface energies are unchecked. That comparison came before the search was made to favour stoichiometric faces, and a rerun of most of its cases was still worse than predicting none. The calculated gaps of GaN and AlN are 3.15 and 5.61 eV, against a measured 3.43 (Liu et al., MRS Proceedings) and 6.02 (Physical Review B 82, 075208, 2010). So these values are this method's, and aren't known to be a real contact's.", "properties": {}}, "notes": ["every interface is clean and at 0 K; the search lets the outer 3 to 4 Å of each crystal mix, which for a reactive metal can take up most or all of the contact, as that may be only 11 Å thick", "the search is short and can miss the lowest arrangement, and the barriers have no image lowering or band bending", "the k-mesh is shifted to leave out the zone's centre, so states at a band's very edge aren't sampled; a negative barrier means that the Fermi level lies in the band, and its size is rough", "VASP supplied the band edges' small steps from the k-mesh to the true extrema, and the spin–orbit shift", "in choosing the cells, any more or less N than a stoichiometric face has was priced at whichever end of the semiconductor's range of chemical potentials favours it least"], "electron_barrier_eV": 3.05, "hole_barrier_eV": 2.73, "hse06_band_gap_eV": 5.78, "interface_energy_J_per_m2": 4.92, "interface_energy_with_no_reservoir_J_per_m2": 5.09, "values_are": "means over the cells", "cells_without_a_result": 0, "barrier_standard_error_eV": 0.32, "barrier_standard_error_is": "from these cells' scatter", "chemical_potentials_against_the_elements_eV": {"B": -1.32, "N": -1.32, "Pd": -0.33, "Pb": -0.17}, "cells": [{"contact_face": "(001)", "contact_strains_percent": [4.3, 4.3], "area_angstrom2": 52.2, "formula": "B80N80Pb16Pd12", "electron_barrier_eV": 2.72, "hole_barrier_eV": 3.06, "interface_energy_J_per_m2": 4.86, "rough_electron_barriers_at_the_semiconductors_upper_and_lower_faces_from_the_field_in_its_middle_eV": [2.81, 2.64], "k_mesh": [4, 4, 1], "largest_force_eV_per_angstrom": 0.195, "relaxation_settled": true, "thickest_mixed_layer_angstrom": 0.0, "contact_atoms": 28, "contact_atoms_over_3.6_angstrom_from_the_semiconductors": 15, "structure_from_the_learned_potential": {"lattice_angstrom": [[5.11, 5.11, 0.0], [-5.11, 5.11, 0.0], [2.931, 0.239, 31.247]], "species": ["Pd", "Pd", "Pb", "Pb", "Pb", "Pb", "Pd", "Pd", "Pd", "N", "N", "N", "N", "B", "B", "B", "B", "B", "B", "B", "B", "N", "N", "N", "N", "N", "N", "N", "N", "B", "B", "B", "B", "B", "B", "B", "B", "N", "N", "N", "N", "N", "N", "N", "N", "B", "B", "B", "B", "B", "B", "B", "B", "N", "N", "N", "N", "N", "N", "N", "N", "B", "B", "B", "B", "B", "B", "B", "B", "N", "N", "N", "N", "N", "N", "N", "N", "B", "B", "B", "B", "B", "B", "B", "B", "N", "N", "N", "N", "N", "N", "N", "N", "B", "B", "B", "B", "B", "B", "B", "B", "N", "N", "N", "N", "N", "N", "N", "N", "B", "B", "B", "B", "B", "B", "B", "B", "N", "N", "N", "N", "N", "N", "N", "N", "B", "B", "B", "B", "B", "B", "B", "B", "N", "N", "N", "N", "N", "N", "N", "N", "B", "B", "B", "B", "B", "B", "B", "B", "N", "N", "N", "N", "N", "N", "N", "N", "B", "B", "B", "B", "B", "B", "B", "B", "N", "N", "N", "N", "Pd", "Pd", "Pd", "Pb", "Pb", "Pb", "Pb", "Pd", "Pd", "Pb", "Pb", "Pb", "Pb", "Pd", "Pd", "Pb", "Pb", "Pb", "Pb"], "cartesian_positions_angstrom": [[0.112, 9.812, -12.035], [-0.256, 4.37, -11.793], [-2.607, 5.915, -11.034], [-0.983, 1.967, -10.315], [1.051, 6.276, -9.963], [-1.278, 8.756, -9.926], [-1.194, 4.765, -8.876], [-3.892, 4.95, -8.804], [1.4, 2.741, -8.807], [1.233, 7.862, -8.123], [1.301, 4.913, -8.118], [3.836, 5.035, -8.111], [-1.284, 2.737, -8.093], [2.576, 5.084, -7.318], [-2.558, 2.607, -7.307], [-0.134, 2.575, -7.202], [-2.541, 5.1, -7.205], [0.164, 5.063, -7.204], [4.932, 5.098, -7.186], [0.283, 7.698, -7.089], [2.367, 2.554, -7.077], [0.002, 6.394, -6.378], [-2.542, 6.386, -6.365], [2.554, 6.394, -6.364], [-0.013, 1.277, -6.338], [-2.554, 3.869, -6.302], [2.568, 3.793, -6.301], [-0.013, 8.934, -6.292], [0.005, 3.831, -6.286], [3.802, 6.39, -5.422], [-1.261, 6.393, -5.421], [1.325, 6.387, -5.418], [1.243, 1.272, -5.408], [-1.28, 3.843, -5.395], [-3.812, 3.849, -5.387], [-1.283, 8.927, -5.383], [1.273, 3.826, -5.383], [3.825, 5.11, -4.516], [1.285, 5.115, -4.521], [1.289, 7.665, -4.519], [-1.272, 5.124, -4.523], [-1.286, 2.552, -4.519], [-3.834, 5.119, -4.516], [1.274, 2.543, -4.513], [-1.272, 7.653, -4.514], [5.105, 5.115, -3.604], [-0.007, 2.551, -3.604], [-2.551, 2.553, -3.601], [-2.549, 5.119, -3.603], [2.556, 2.546, -3.599], [2.558, 5.113, -3.603], [0.003, 5.117, -3.607], [0.008, 7.659, -3.603], [0.0, 1.278, -2.71], [0.0, 3.832, -2.71], [-2.555, 3.832, -2.71], [-2.555, 6.387, -2.71], [2.555, 3.832, -2.71], [2.555, 6.387, -2.71], [0.0, 6.387, -2.71], [0.0, 8.942, -2.71], [-3.832, 3.832, -1.807], [1.278, 1.278, -1.807], [3.832, 6.387, -1.807], [-1.278, 3.832, -1.807], [-1.278, 6.387, -1.807], [3.832, 3.832, -1.807], [1.278, 3.832, -1.807], [1.278, 6.387, -1.807], [-3.832, 5.11, -0.903], [1.278, 2.555, -0.903], [-1.278, 2.555, -0.903], [-1.278, 5.11, -0.903], [-1.278, 7.665, -0.903], [3.832, 5.11, -0.903], [1.278, 5.11, -0.903], [1.278, 7.665, -0.903], [-2.555, 2.555, 0.0], [-2.555, 5.11, 0.0], [5.11, 5.11, 0.0], [0.0, 2.555, 0.0], [0.0, 5.11, 0.0], [0.0, 7.665, 0.0], [2.555, 2.555, 0.0], [2.555, 5.11, 0.0], [-2.555, 3.832, 0.903], [-2.555, 6.387, 0.903], [0.0, 1.278, 0.903], [0.0, 3.832, 0.903], [0.0, 6.387, 0.903], [0.0, 8.942, 0.903], [2.555, 3.832, 0.903], [2.555, 6.387, 0.903], [3.832, 6.387, 1.807], [-1.278, 3.832, 1.807], [-3.832, 3.832, 1.807], [1.278, 1.278, 1.807], [1.278, 3.832, 1.807], [1.278, 6.387, 1.807], [-1.278, 6.387, 1.807], [3.832, 3.832, 1.807], [-1.278, 2.555, 2.71], [-1.278, 5.11, 2.71], [-3.832, 5.11, 2.71], [1.278, 2.555, 2.71], [1.278, 5.11, 2.71], [1.278, 7.665, 2.71], [-1.278, 7.665, 2.71], [3.832, 5.11, 2.71], [5.11, 5.111, 3.604], [0.002, 2.554, 3.601], [2.555, 7.662, 3.604], [-2.553, 5.111, 3.606], [2.556, 2.56, 3.608], [2.556, 5.109, 3.607], [-0.0, 5.109, 3.604], [0.0, 7.665, 3.602], [-0.006, 3.827, 4.51], [-0.004, 6.39, 4.508], [2.557, 3.835, 4.518], [0.001, 1.278, 4.51], [0.003, 8.942, 4.505], [-2.552, 6.39, 4.511], [-2.556, 3.829, 4.506], [2.555, 6.387, 4.512], [1.272, 3.827, 5.402], [-1.275, 1.278, 5.403], [-1.269, 8.942, 5.404], [-1.281, 3.823, 5.4], [-1.275, 6.4, 5.404], [1.28, 1.276, 5.403], [1.272, 6.392, 5.4], [1.276, 8.937, 5.4], [-1.269, 5.11, 6.3], [1.274, 2.55, 6.31], [1.265, 5.117, 6.301], [3.83, 5.109, 6.309], [-1.272, 2.548, 6.319], [-3.828, 5.098, 6.308], [-1.275, 7.675, 6.322], [1.269, 7.667, 6.312], [-2.53, 5.113, 7.174], [2.554, 5.11, 7.184], [-0.013, 5.106, 7.194], [2.546, 7.655, 7.19], [2.549, 2.567, 7.198], [5.098, 5.109, 7.199], [0.011, 2.526, 7.214], [0.002, 7.688, 7.226], [-2.541, 6.377, 8.08], [2.542, 3.853, 8.09], [2.538, 6.414, 8.114], [0.003, 1.245, 8.127], [-0.001, 3.848, 8.115], [-2.534, 3.8, 8.115], [-0.016, 6.406, 8.16], [0.005, 8.936, 8.177], [1.274, 6.181, 8.858], [-3.8, 4.091, 8.863], [1.28, 3.951, 8.927], [-3.8, 6.216, 8.94], [-1.241, 3.671, 9.017], [-1.327, 6.518, 9.044], [3.831, 6.376, 9.129], [3.759, 3.871, 9.156], [-3.63, 5.061, 9.892], [-1.527, 7.688, 9.917], [-1.123, 2.541, 9.944], [3.682, 5.135, 9.949], [1.293, 2.554, 10.467], [1.531, 5.276, 10.631], [-1.518, 5.057, 10.654], [-0.045, 0.273, 11.811], [2.349, 7.635, 11.872], [-1.139, 7.405, 12.213], [0.269, 4.032, 12.745], [2.713, 5.12, 13.586], [-2.297, 4.899, 13.542], [-1.408, 2.334, 15.035], [0.334, 5.95, 15.331], [0.283, 9.239, 15.076], [1.93, 2.274, 15.028], [-2.245, 4.925, 16.4], [2.815, 4.886, 16.511], [-1.407, 7.529, 17.821], [0.286, 0.442, 18.055], [0.319, 3.78, 17.864], [2.143, 7.514, 17.91]]}, "structure_relaxed_in_r2scan": {"lattice_angstrom": [[5.11, 5.11, 0.0], [-5.11, 5.11, 0.0], [2.977, -0.062, 31.369]], "species": ["Pd", "Pd", "Pb", "Pb", "Pb", "Pb", "Pd", "Pd", "Pd", "N", "N", "N", "N", "B", "B", "B", "B", "B", "B", "B", "B", "N", "N", "N", "N", "N", "N", "N", "N", "B", "B", "B", "B", "B", "B", "B", "B", "N", "N", "N", "N", "N", "N", "N", "N", "B", "B", "B", "B", "B", "B", "B", "B", "N", "N", "N", "N", "N", "N", "N", "N", "B", "B", "B", "B", "B", "B", "B", "B", "N", "N", "N", "N", "N", "N", "N", "N", "B", "B", "B", "B", "B", "B", "B", "B", "N", "N", "N", "N", "N", "N", "N", "N", "B", "B", "B", "B", "B", "B", "B", "B", "N", "N", "N", "N", "N", "N", "N", "N", "B", "B", "B", "B", "B", "B", "B", "B", "N", "N", "N", "N", "N", "N", "N", "N", "B", "B", "B", "B", "B", "B", "B", "B", "N", "N", "N", "N", "N", "N", "N", "N", "B", "B", "B", "B", "B", "B", "B", "B", "N", "N", "N", "N", "N", "N", "N", "N", "B", "B", "B", "B", "B", "B", "B", "B", "N", "N", "N", "N", "Pd", "Pd", "Pd", "Pb", "Pb", "Pb", "Pb", "Pd", "Pd", "Pb", "Pb", "Pb", "Pb", "Pd", "Pd", "Pb", "Pb", "Pb", "Pb"], "cartesian_positions_angstrom": [[0.251, 9.861, -12.054], [-0.292, 4.352, -11.766], [-2.535, 5.994, -11.006], [-0.978, 1.974, -10.318], [1.045, 6.362, -9.981], [-1.339, 8.905, -10.057], [-1.2, 4.716, -8.891], [-3.901, 4.925, -8.834], [1.449, 2.766, -8.846], [1.222, 7.874, -8.119], [1.308, 4.936, -8.126], [3.844, 5.032, -8.093], [-1.284, 2.727, -8.087], [2.577, 5.078, -7.328], [-2.56, 2.61, -7.302], [-0.094, 2.577, -7.224], [-2.553, 5.093, -7.232], [0.15, 5.054, -7.236], [4.953, 5.1, -7.201], [0.277, 7.711, -7.087], [2.343, 2.547, -7.092], [0.002, 6.395, -6.38], [-2.543, 6.38, -6.358], [2.553, 6.395, -6.36], [-0.014, 1.278, -6.332], [-2.557, 3.866, -6.301], [2.559, 3.793, -6.297], [-0.012, 8.938, -6.285], [0.009, 3.835, -6.287], [3.807, 6.392, -5.439], [-1.264, 6.391, -5.431], [1.32, 6.384, -5.436], [1.243, 1.269, -5.415], [-1.278, 3.843, -5.413], [-3.815, 3.848, -5.392], [-1.289, 8.922, -5.397], [1.272, 3.828, -5.394], [3.823, 5.107, -4.517], [1.282, 5.115, -4.518], [1.283, 7.662, -4.515], [-1.272, 5.122, -4.518], [-1.284, 2.557, -4.515], [-3.836, 5.118, -4.51], [1.274, 2.544, -4.508], [-1.274, 7.651, -4.511], [5.101, 5.113, -3.61], [-0.008, 2.552, -3.611], [-2.553, 2.553, -3.612], [-2.552, 5.117, -3.61], [2.554, 2.547, -3.608], [2.556, 5.113, -3.612], [0.002, 5.115, -3.613], [0.004, 7.66, -3.611], [0.0, 1.278, -2.71], [0.0, 3.832, -2.71], [-2.555, 3.832, -2.71], [-2.555, 6.387, -2.71], [2.555, 3.832, -2.71], [2.555, 6.387, -2.71], [0.0, 6.387, -2.71], [0.0, 8.942, -2.71], [-3.832, 3.832, -1.807], [1.278, 1.278, -1.807], [3.832, 6.387, -1.807], [-1.278, 3.832, -1.807], [-1.278, 6.387, -1.807], [3.832, 3.832, -1.807], [1.278, 3.832, -1.807], [1.278, 6.387, -1.807], [-3.832, 5.11, -0.903], [1.278, 2.555, -0.903], [-1.278, 2.555, -0.903], [-1.278, 5.11, -0.903], [-1.278, 7.665, -0.903], [3.832, 5.11, -0.903], [1.278, 5.11, -0.903], [1.278, 7.665, -0.903], [-2.555, 2.555, 0.0], [-2.555, 5.11, 0.0], [5.11, 5.11, 0.0], [0.0, 2.555, 0.0], [0.0, 5.11, 0.0], [0.0, 7.665, 0.0], [2.555, 2.555, 0.0], [2.555, 5.11, 0.0], [-2.555, 3.832, 0.903], [-2.555, 6.387, 0.903], [0.0, 1.278, 0.903], [0.0, 3.832, 0.903], [0.0, 6.387, 0.903], [0.0, 8.942, 0.903], [2.555, 3.832, 0.903], [2.555, 6.387, 0.903], [3.832, 6.387, 1.807], [-1.278, 3.832, 1.807], [-3.832, 3.832, 1.807], [1.278, 1.278, 1.807], [1.278, 3.832, 1.807], [1.278, 6.387, 1.807], [-1.278, 6.387, 1.807], [3.832, 3.832, 1.807], [-1.278, 2.555, 2.71], [-1.278, 5.11, 2.71], [-3.832, 5.11, 2.71], [1.278, 2.555, 2.71], [1.278, 5.11, 2.71], [1.278, 7.665, 2.71], [-1.278, 7.665, 2.71], [3.832, 5.11, 2.71], [5.11, 5.106, 3.612], [0.0, 2.553, 3.611], [2.555, 7.665, 3.612], [-2.554, 5.11, 3.614], [2.554, 2.557, 3.613], [2.555, 5.113, 3.614], [-0.001, 5.113, 3.612], [-0.001, 7.667, 3.61], [-0.003, 3.832, 4.51], [-0.004, 6.393, 4.512], [2.554, 3.835, 4.516], [0.002, 1.274, 4.51], [0.0, 8.941, 4.515], [-2.556, 6.39, 4.516], [-2.554, 3.831, 4.515], [2.555, 6.391, 4.516], [1.271, 3.834, 5.413], [-1.272, 1.278, 5.416], [-1.276, 8.944, 5.419], [-1.274, 3.826, 5.414], [-1.277, 6.399, 5.416], [1.276, 1.28, 5.418], [1.271, 6.388, 5.414], [1.276, 8.94, 5.418], [-1.278, 5.114, 6.311], [1.276, 2.557, 6.316], [1.268, 5.119, 6.315], [3.837, 5.111, 6.319], [-1.279, 2.547, 6.321], [-3.832, 5.102, 6.316], [-1.267, 7.676, 6.328], [1.269, 7.665, 6.318], [-2.539, 5.115, 7.2], [2.561, 5.112, 7.206], [-0.021, 5.112, 7.21], [2.544, 7.652, 7.214], [2.553, 2.566, 7.217], [5.101, 5.112, 7.232], [0.007, 2.535, 7.227], [0.006, 7.685, 7.254], [-2.55, 6.381, 8.091], [2.535, 3.857, 8.094], [2.535, 6.407, 8.123], [0.012, 1.247, 8.131], [0.002, 3.854, 8.106], [-2.53, 3.789, 8.126], [-0.019, 6.414, 8.17], [0.009, 8.941, 8.189], [1.266, 6.174, 8.894], [-3.787, 4.073, 8.892], [1.271, 3.959, 8.953], [-3.8, 6.237, 8.98], [-1.218, 3.698, 9.042], [-1.352, 6.498, 9.082], [3.842, 6.37, 9.138], [3.727, 3.876, 9.173], [-3.602, 5.04, 9.913], [-1.58, 7.694, 9.938], [-1.067, 2.541, 9.934], [3.682, 5.141, 9.966], [1.222, 2.586, 10.466], [1.552, 5.336, 10.684], [-1.516, 5.044, 10.665], [-0.1, 0.276, 11.874], [2.35, 7.734, 11.91], [-1.064, 7.401, 12.167], [0.366, 4.019, 12.793], [2.633, 5.415, 13.605], [-2.18, 4.963, 13.504], [-1.382, 2.352, 15.109], [0.403, 5.946, 15.401], [0.33, 9.217, 15.048], [1.979, 2.071, 15.148], [-2.151, 4.783, 16.466], [2.892, 4.755, 16.633], [-1.257, 7.379, 17.947], [0.477, 0.269, 18.092], [0.436, 3.594, 17.882], [2.25, 7.316, 18.008]]}}, {"contact_face": "(211)", "contact_strains_percent": [1.2, -0.1], "area_angstrom2": 52.2, "formula": "B76N76Pb19Pd12", "electron_barrier_eV": 3.37, "hole_barrier_eV": 2.41, "interface_energy_J_per_m2": 4.99, "rough_electron_barriers_at_the_semiconductors_upper_and_lower_faces_from_the_field_in_its_middle_eV": [3.09, 3.65], "k_mesh": [6, 4, 1], "largest_force_eV_per_angstrom": 0.246, "relaxation_settled": true, "thickest_mixed_layer_angstrom": 0.0, "contact_atoms": 31, "contact_atoms_over_3.6_angstrom_from_the_semiconductors": 18, "structure_from_the_learned_potential": {"lattice_angstrom": [[-2.555, 5.11, 0.0], [-7.665, -5.11, 0.0], [-3.123, -1.89, 31.706]], "species": ["Pb", "Pb", "Pb", "Pb", "Pd", "Pb", "Pd", "Pd", "Pb", "Pb", "Pb", "B", "B", "B", "B", "N", "N", "N", "N", "N", "N", "N", "N", "B", "B", "B", "B", "B", "B", "B", "B", "N", "N", "N", "N", "N", "N", "N", "N", "B", "B", "B", "B", "B", "B", "B", "B", "N", "N", "N", "N", "N", "N", "N", "N", "B", "B", "B", "B", "B", "B", "B", "B", "N", "N", "N", "N", "N", "N", "N", "N", "B", "B", "B", "B", "B", "B", "B", "B", "N", "N", "N", "N", "N", "N", "N", "N", "B", "B", "B", "B", "B", "B", "B", "B", "N", "N", "N", "N", "N", "N", "N", "N", "B", "B", "B", "B", "B", "B", "B", "B", "N", "N", "N", "N", "N", "N", "N", "N", "B", "B", "B", "B", "B", "B", "B", "B", "N", "N", "N", "N", "N", "N", "N", "N", "B", "B", "B", "B", "B", "B", "B", "B", "N", "N", "N", "N", "N", "N", "N", "N", "B", "B", "B", "B", "B", "B", "B", "B", "N", "N", "N", "N", "Pd", "Pd", "Pd", "Pd", "Pb", "Pb", "Pb", "Pd", "Pb", "Pb", "Pb", "Pb", "Pd", "Pd", "Pb", "Pb", "Pb", "Pb", "Pd", "Pd"], "cartesian_positions_angstrom": [[-5.206, 1.781, -12.1], [-1.727, 0.175, -11.749], [-8.47, 0.302, -11.441], [-5.184, -1.275, -11.38], [-2.799, 2.876, -11.076], [-8.051, -2.41, -9.583], [-5.036, 2.823, -9.157], [-6.432, 0.06, -9.071], [-3.238, 0.753, -8.735], [-2.765, 4.505, -8.372], [-5.134, -2.591, -8.291], [-5.118, 2.628, -7.089], [-7.614, -2.611, -7.08], [-5.448, 0.033, -7.055], [-7.31, -0.031, -7.039], [-7.677, -1.328, -6.366], [-5.122, 1.328, -6.34], [-7.675, -3.805, -6.333], [-5.097, -1.178, -6.301], [-2.539, -1.308, -6.287], [-7.672, 1.163, -6.289], [-2.579, 1.744, -6.243], [-2.563, 3.352, -6.216], [-6.389, -3.885, -5.466], [-3.82, -1.23, -5.459], [-1.282, 1.328, -5.461], [-3.849, 3.775, -5.416], [-8.969, -1.378, -5.406], [-3.824, 1.368, -5.404], [-6.432, 1.315, -5.393], [-6.326, -1.31, -5.395], [-1.272, 0.004, -4.564], [-8.972, -0.053, -4.552], [-3.802, 0.042, -4.535], [-6.37, -2.578, -4.523], [-3.851, -2.535, -4.505], [-6.389, -0.005, -4.507], [-8.894, -2.571, -4.456], [-3.876, 2.561, -4.443], [-2.544, 0.007, -3.626], [-2.555, 2.555, -3.587], [-0.0, -0.003, -3.626], [-7.643, -2.562, -3.593], [-7.674, -0.017, -3.614], [-5.111, -2.554, -3.612], [-5.104, 0.016, -3.614], [-5.124, 2.561, -3.587], [-2.555, 1.278, -2.71], [-2.555, 3.832, -2.71], [-7.665, -3.832, -2.71], [-7.665, -1.278, -2.71], [-7.665, 1.278, -2.71], [-5.11, -1.278, -2.71], [-5.11, 1.278, -2.71], [-2.555, -1.278, -2.71], [-3.832, 3.832, -1.807], [-1.278, 1.278, -1.807], [-8.942, -1.278, -1.807], [-6.387, -3.832, -1.807], [-6.387, -1.278, -1.807], [-6.387, 1.278, -1.807], [-3.832, -1.278, -1.807], [-3.832, 1.278, -1.807], [-1.278, 0.0, -0.903], [-1.278, 2.555, -0.903], [-8.942, 0.0, -0.903], [-6.387, -2.555, -0.903], [-6.387, 0.0, -0.903], [-6.387, 2.555, -0.903], [-3.832, 0.0, -0.903], [-3.832, 2.555, -0.903], [-2.555, 2.555, 0.0], [0.0, 0.0, 0.0], [-7.665, -2.555, 0.0], [-7.665, 0.0, 0.0], [-5.11, -2.555, 0.0], [-5.11, 0.0, 0.0], [-5.11, 2.555, 0.0], [-2.555, 0.0, 0.0], [-2.555, 3.832, 0.903], [-7.665, -3.832, 0.903], [-7.665, -1.278, 0.903], [-7.665, 1.278, 0.903], [-5.11, -1.278, 0.903], [-5.11, 1.278, 0.903], [-2.555, -1.278, 0.903], [-2.555, 1.278, 0.903], [-1.278, 1.278, 1.807], [-8.942, -1.278, 1.807], [-6.387, -3.832, 1.807], [-6.387, -1.278, 1.807], [-6.387, 1.278, 1.807], [-3.832, -1.278, 1.807], [-3.832, 1.278, 1.807], [-3.832, 3.832, 1.807], [-1.278, 2.555, 2.71], [-8.942, 0.0, 2.71], [-6.387, -2.555, 2.71], [-6.387, 0.0, 2.71], [-6.387, 2.555, 2.71], [-3.832, 0.0, 2.71], [-3.832, 2.555, 2.71], [-1.278, 0.0, 2.71], [-0.0, -0.003, 3.604], [-7.664, -2.553, 3.602], [-7.663, 0.003, 3.603], [-5.107, -2.55, 3.604], [-5.108, -0.0, 3.606], [-5.11, 2.556, 3.607], [-2.556, 0.0, 3.605], [-2.557, 2.552, 3.603], [-7.665, -3.833, 4.498], [-2.556, 3.826, 4.503], [-7.662, -1.274, 4.501], [-7.664, 1.283, 4.501], [-2.553, 1.275, 4.505], [-5.107, 1.278, 4.506], [-5.109, -1.276, 4.509], [-2.556, -1.277, 4.506], [-6.386, -3.831, 5.389], [-1.276, 1.272, 5.394], [-8.94, -1.279, 5.388], [-6.385, -1.27, 5.4], [-3.834, 3.824, 5.402], [-6.384, 1.29, 5.4], [-3.83, -1.269, 5.413], [-3.83, 1.27, 5.41], [-8.943, 0.001, 6.295], [-1.28, -0.007, 6.298], [-1.273, 2.554, 6.294], [-6.384, 0.015, 6.301], [-6.388, -2.558, 6.297], [-3.834, 2.542, 6.311], [-3.833, -2.543, 6.314], [-3.837, -0.0, 6.329], [-7.652, 0.014, 7.163], [-0.012, -0.01, 7.167], [-7.663, -2.562, 7.175], [-2.546, 2.535, 7.18], [-5.117, -2.535, 7.19], [-2.548, -0.016, 7.212], [-5.118, 0.018, 7.228], [-5.109, 2.553, 7.219], [-7.674, 1.286, 8.076], [-7.655, -1.293, 8.082], [-2.547, 3.843, 8.082], [-2.526, 1.267, 8.096], [-5.137, -1.254, 8.126], [-7.675, -3.842, 8.117], [-2.54, -1.294, 8.13], [-5.119, 1.283, 8.161], [-8.934, -1.155, 8.916], [-6.41, -1.276, 8.957], [-6.388, -3.956, 8.958], [-1.28, 1.266, 8.962], [-3.796, 3.669, 8.974], [-6.422, 1.437, 8.982], [-3.851, -1.253, 9.103], [-3.789, 1.254, 9.111], [-8.868, -0.026, 9.837], [-3.561, 2.562, 9.897], [-3.971, -2.552, 9.91], [-3.753, -0.008, 9.908], [-8.94, -2.502, 10.548], [-6.106, -2.555, 10.596], [-6.931, 0.007, 10.631], [-1.79, 0.012, 10.694], [-4.957, 2.568, 11.66], [-7.21, -4.713, 12.062], [-4.767, -0.411, 12.156], [-2.75, -0.834, 13.948], [-7.92, -1.668, 13.944], [-7.319, 1.767, 14.362], [-3.767, 1.795, 14.726], [-8.112, -4.766, 15.178], [-5.526, -0.501, 15.232], [-8.15, -0.143, 16.566], [-3.075, -0.979, 16.864], [-2.223, 2.665, 17.359], [-6.459, -2.466, 17.242], [-5.662, 1.066, 17.71], [-0.565, 0.285, 18.015], [-3.186, 0.63, 19.327]]}, "structure_relaxed_in_r2scan": {"lattice_angstrom": [[-2.555, 5.11, 0.0], [-7.665, -5.11, 0.0], [-3.135, -2.198, 31.709]], "species": ["Pb", "Pb", "Pb", "Pb", "Pd", "Pb", "Pd", "Pd", "Pb", "Pb", "Pb", "B", "B", "B", "B", "N", "N", "N", "N", "N", "N", "N", "N", "B", "B", "B", "B", "B", "B", "B", "B", "N", "N", "N", "N", "N", "N", "N", "N", "B", "B", "B", "B", "B", "B", "B", "B", "N", "N", "N", "N", "N", "N", "N", "N", "B", "B", "B", "B", "B", "B", "B", "B", "N", "N", "N", "N", "N", "N", "N", "N", "B", "B", "B", "B", "B", "B", "B", "B", "N", "N", "N", "N", "N", "N", "N", "N", "B", "B", "B", "B", "B", "B", "B", "B", "N", "N", "N", "N", "N", "N", "N", "N", "B", "B", "B", "B", "B", "B", "B", "B", "N", "N", "N", "N", "N", "N", "N", "N", "B", "B", "B", "B", "B", "B", "B", "B", "N", "N", "N", "N", "N", "N", "N", "N", "B", "B", "B", "B", "B", "B", "B", "B", "N", "N", "N", "N", "N", "N", "N", "N", "B", "B", "B", "B", "B", "B", "B", "B", "N", "N", "N", "N", "Pd", "Pd", "Pd", "Pd", "Pb", "Pb", "Pb", "Pd", "Pb", "Pb", "Pb", "Pb", "Pd", "Pd", "Pb", "Pb", "Pb", "Pb", "Pd", "Pd"], "cartesian_positions_angstrom": [[-5.194, 1.831, -12.155], [-1.711, 0.215, -11.663], [-8.347, 0.424, -11.439], [-5.134, -1.196, -11.384], [-2.834, 2.916, -11.181], [-8.141, -2.365, -9.521], [-4.957, 2.753, -9.181], [-6.446, 0.067, -8.998], [-3.136, 0.676, -8.534], [-2.775, 4.491, -8.347], [-5.129, -2.563, -8.313], [-5.106, 2.648, -7.131], [-7.591, -2.625, -7.115], [-5.331, 0.052, -7.105], [-7.368, -0.034, -7.072], [-7.676, -1.327, -6.386], [-5.115, 1.344, -6.347], [-7.67, -3.812, -6.343], [-5.097, -1.164, -6.316], [-2.544, -1.288, -6.311], [-7.664, 1.156, -6.304], [-2.571, 1.762, -6.25], [-2.562, 3.357, -6.232], [-6.39, -3.888, -5.464], [-3.815, -1.226, -5.462], [-1.268, 1.33, -5.451], [-3.857, 3.776, -5.422], [-8.968, -1.368, -5.407], [-3.819, 1.372, -5.396], [-6.418, 1.31, -5.404], [-6.332, -1.3, -5.407], [-1.276, 0.0, -4.572], [-8.972, -0.041, -4.546], [-3.805, 0.041, -4.539], [-6.371, -2.57, -4.53], [-3.851, -2.537, -4.519], [-6.385, -0.002, -4.508], [-8.899, -2.566, -4.463], [-3.877, 2.564, -4.442], [-2.544, 0.007, -3.636], [-2.556, 2.554, -3.586], [-0.013, -0.004, -3.636], [-7.648, -2.562, -3.602], [-7.674, -0.011, -3.62], [-5.109, -2.555, -3.619], [-5.099, 0.01, -3.618], [-5.13, 2.56, -3.594], [-2.555, 1.278, -2.71], [-2.555, 3.832, -2.71], [-7.665, -3.832, -2.71], [-7.665, -1.278, -2.71], [-7.665, 1.278, -2.71], [-5.11, -1.278, -2.71], [-5.11, 1.278, -2.71], [-2.555, -1.278, -2.71], [-3.832, 3.832, -1.807], [-1.278, 1.278, -1.807], [-8.942, -1.278, -1.807], [-6.387, -3.832, -1.807], [-6.387, -1.278, -1.807], [-6.387, 1.278, -1.807], [-3.832, -1.278, -1.807], [-3.832, 1.278, -1.807], [-1.278, 0.0, -0.903], [-1.278, 2.555, -0.903], [-8.942, 0.0, -0.903], [-6.387, -2.555, -0.903], [-6.387, 0.0, -0.903], [-6.387, 2.555, -0.903], [-3.832, 0.0, -0.903], [-3.832, 2.555, -0.903], [-2.555, 2.555, 0.0], [0.0, 0.0, 0.0], [-7.665, -2.555, 0.0], [-7.665, 0.0, 0.0], [-5.11, -2.555, 0.0], [-5.11, 0.0, 0.0], [-5.11, 2.555, 0.0], [-2.555, 0.0, 0.0], [-2.555, 3.832, 0.903], [-7.665, -3.832, 0.903], [-7.665, -1.278, 0.903], [-7.665, 1.278, 0.903], [-5.11, -1.278, 0.903], [-5.11, 1.278, 0.903], [-2.555, -1.278, 0.903], [-2.555, 1.278, 0.903], [-1.278, 1.278, 1.807], [-8.942, -1.278, 1.807], [-6.387, -3.832, 1.807], [-6.387, -1.278, 1.807], [-6.387, 1.278, 1.807], [-3.832, -1.278, 1.807], [-3.832, 1.278, 1.807], [-3.832, 3.832, 1.807], [-1.278, 2.555, 2.71], [-8.942, 0.0, 2.71], [-6.387, -2.555, 2.71], [-6.387, 0.0, 2.71], [-6.387, 2.555, 2.71], [-3.832, 0.0, 2.71], [-3.832, 2.555, 2.71], [-1.278, 0.0, 2.71], [-0.001, -0.001, 3.607], [-7.665, -2.555, 3.607], [-7.664, 0.002, 3.607], [-5.109, -2.556, 3.609], [-5.109, 0.0, 3.612], [-5.11, 2.558, 3.612], [-2.556, 0.002, 3.611], [-2.556, 2.551, 3.609], [-7.664, -3.833, 4.51], [-2.556, 3.829, 4.511], [-7.663, -1.274, 4.51], [-7.66, 1.28, 4.514], [-2.561, 1.276, 4.519], [-5.109, 1.28, 4.514], [-5.109, -1.278, 4.514], [-2.558, -1.274, 4.516], [-6.385, -3.827, 5.404], [-1.28, 1.273, 5.406], [-8.942, -1.279, 5.402], [-6.386, -1.27, 5.409], [-3.834, 3.825, 5.412], [-6.383, 1.286, 5.418], [-3.834, -1.274, 5.425], [-3.836, 1.271, 5.428], [-8.945, 0.003, 6.306], [-1.276, -0.007, 6.309], [-1.276, 2.554, 6.307], [-6.387, 0.01, 6.316], [-6.394, -2.552, 6.31], [-3.828, 2.547, 6.324], [-3.835, -2.545, 6.33], [-3.828, -0.003, 6.339], [-7.661, 0.016, 7.186], [-0.008, -0.005, 7.195], [-7.669, -2.56, 7.2], [-2.546, 2.538, 7.209], [-5.122, -2.531, 7.212], [-2.542, -0.022, 7.237], [-5.116, 0.021, 7.246], [-5.106, 2.549, 7.244], [-7.676, 1.293, 8.086], [-7.656, -1.296, 8.097], [-2.545, 3.848, 8.104], [-2.526, 1.265, 8.108], [-5.14, -1.244, 8.137], [-7.679, -3.834, 8.14], [-2.538, -1.305, 8.142], [-5.122, 1.28, 8.179], [-8.927, -1.175, 8.946], [-6.411, -1.259, 8.993], [-6.385, -3.923, 8.979], [-1.294, 1.243, 9.002], [-3.795, 3.703, 9.014], [-6.433, 1.428, 9.008], [-3.848, -1.248, 9.11], [-3.775, 1.251, 9.112], [-8.869, -0.015, 9.817], [-3.555, 2.558, 9.902], [-3.991, -2.543, 9.922], [-3.751, -0.005, 9.921], [-8.97, -2.517, 10.609], [-6.112, -2.527, 10.636], [-6.995, 0.034, 10.691], [-1.842, 0.013, 10.77], [-4.95, 2.519, 11.632], [-7.153, -4.758, 11.996], [-4.845, -0.461, 12.23], [-2.748, -0.927, 13.913], [-8.027, -1.793, 14.114], [-7.384, 1.616, 14.394], [-3.812, 1.683, 14.719], [-8.074, -4.889, 15.214], [-5.509, -0.672, 15.232], [-8.134, -0.303, 16.641], [-3.028, -1.143, 16.856], [-2.277, 2.445, 17.365], [-6.403, -2.602, 17.302], [-5.615, 0.895, 17.694], [-0.579, 0.09, 18.042], [-3.175, 0.383, 19.473]]}}], "notes_on_the_results": {"notes": ["the search could add or remove atoms at the chemical potentials given, as if from a reservoir, and the interface energy includes what that gained; had the two crystals been their only source, with pure elements left over, the same cells would give 5.09 J/m², or less if those elements reacted in turn"]}, "run_times": ["structure search with the learned potential PET-MAD, 2 runs (183 to 188 atoms): 868 to 1,175 s each on 16 vCPUs (AMD EPYC).", "r²SCAN relaxation in our DFT code, 2 runs (183 to 188 atoms): 238 to 605 s each on 16 vCPUs (AMD EPYC, Intel Xeon).", "r²SCAN single point in our DFT code (188 atoms): 293 s on 16 vCPUs (AMD EPYC).", "r²SCAN single point in our DFT code (183 atoms): 159 s on 16 vCPUs (AMD EPYC)."]}